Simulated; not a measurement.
{"formula": "Ti3VGa2", "space_group": "Cmmm", "property": "optical response and colour of a metal", "method": {"name": "r²SCAN", "program": "dft", "known_error": "In our tests on 21 metals, its reflectance near 633 nm missed the measured one by 4 percentage points in the median, but by 19 to 28 in copper, TiN and AuAl₂, and in an earlier test by 38 in VN."}, "notes": ["The spectrum is that of independent particles, without local fields or spin–orbit coupling. The free electrons' damping isn't calculated, but taken as 0.1 eV. The transitions between bands are smeared by 0.1 eV, and their lifetimes, which would smooth peaks and dips, are left out.", "A reflectance is a flat surface's at normal incidence, and the colour is that of its mirror reflection in daylight. They and ε are means over polarisations. The film is free-standing and has that mean ε, and the sunlight is AM1.5G. The sphere is far smaller than the wavelength, and a value for a range is a mean over photon energy.", "These are the figures of the magnetic order that is given, and can change much with that order. The plasma energy and colour can be far off if the moments are false.", "The lowest plasmon is taken as the first energy at which ε₁ rises through zero with an ε₂ under 2, or under 5 if that zero is sharp. The strongest peak of energy loss can lie far higher. Over 8 eV ε₁ often grazes zero, so the plasmon can be many eV wide, and another zero could have counted. Its energy hasn't been tested against measurement.", "The remaining notes are on the crystal's structure and ground state.", "r²SCAN can give a metal moments that are too large, or that the real one lacks, and can choose the wrong order."], "values": {"unscreened_plasma_energy_of_free_electrons_eV": 2.72, "least_unscreened_plasma_energy_over_polarisations_eV": 2.62, "polarisation_of_plasmon_and_onset": "none, as they are those of the mean ε", "lowest_plasmon_eV": 17.17, "interband_onset_eV": null, "reflectance_percent": {"450 nm": 53, "550 nm": 51, "633 nm": 54, "650 nm": 54}, "permittivity_at_633_nm": {"ε1": 3.7, "ε2": 23}, "interband_ε2": {"0.5 eV": 47, "0.75 eV": 36, "1 eV": 29, "1.25 eV": 31, "1.5 eV": 29, "2 eV": 23, "3 eV": 19, "5 eV": 8.9}, "colour_CIELAB": {"L*": 77, "a*": 3, "b*": -1, "C*": 3}, "sunlight_absorbed_by_an_opaque_piece_percent": 45, "daylight_through_a_10_nm_film_percent": 22, "width_of_hyperbolic_range_eV": 0.0, "absorption_of_a_small_sphere_in_water_um2_per_um3": {"400 to 700 nm": 12, "700 to 1350 nm": 4.3}, "mean_interband_ε2_from_800_to_2500_nm": 33}, "structure": {"cell": {"a": 4.175, "b": 12.844, "c": 3.493}, "sites": [["Ti", "2a", 0, 0, 0], ["Ti", "4i", 0, 0.3303, 0], ["V", "2c", 0.5, 0, 0.5], ["Ga", "4j", 0, 0.1561, 0.5]], "relaxed_in": "r²SCAN", "starting_structure": "a calculated one from the Alexandria database"}, "ground_state": {"method": "r²SCAN", "program": "dft", "energy_above_hull_meV_per_atom": 36, "magnetic_order": "ferromagnetic"}, "notes_on_the_results": {"notes": ["The free electrons' plasma energy is 2.72 eV (2.8 along a, 2.6 along b and 2.8 along c). The mean ε₁ first rises through zero at 0.49 eV, but with an ε₂ of 54 that is too damped to count as a plasmon. The lowest zero that is sharp, or has little loss, is the plasmon at 17.17 eV.", "The mean ε₂ of the transitions between bands is already over 1 at 0.3 eV, the lowest energy that is looked at, so no onset is given. A clear window, in which it stays under 1 just above the plasmon, is looked for only where the plasmon lies under 5 eV.", "At 633 nm, depending on the polarisation, it reflects 50% along a, 57% along b and 54% along c, a contrast of 7 points.", "The absorption of a small sphere of it in water has no strong, clear peak between 0.5 and 5 eV, but rises to 53 μm² per μm³ by 5 eV. The sphere's plasmon needs ε₁ near −3.5 and a small ε₂.", "From 4.93 eV to 5.39 eV, ε₁ is negative for one polarisation and positive for another, and that is the widest of several such stretches. But to count as hyperbolic it has to be larger in size than ε₂ in both, and no such range is 0.05 eV wide. Within that stretch it comes nearest at 5.08 eV, where ε is −1.4 + 9.5i along a, 0.04 + 8.7i along b and 0.71 + 8.6i along c.", "The remaining notes are on the crystal's structure and ground state.", "The crystal lies 36 meV per atom above another structure of this formula, one built by analogy with a form of Ti₃NbAl₂, in space group P-3m1."]}, "run_times": {"this_property": ["r²SCAN single point with independent-particle optics (6 atoms, 896 k-points, 224-point k-mesh for the optics, 88 bands, k·p interpolation between the k-points, spin-polarised): 2.2 min on 4 vCPUs (AMD EPYC)."]}}